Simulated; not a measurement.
{"formula": "C13H7F6N5", "space_group": "C2/c", "property": "refractive index and optical absorption", "method": {"name": "r²SCAN+rVV10 by independent particles, moved to HSE06's gap, without excitons, local fields, phonons or spin–orbit coupling", "program": "dft", "known_error": "In our tests on three crystals of molecules or rare-gas atoms the refractive index was 6 to 9% too high, partly because their relaxed cells are denser than the measured ones."}, "notes": ["Local fields, which are strong in a molecule or a molecular ion, would lower the index most along its bonds, and can halve the birefringence.", "The onsets rest on HSE06's gap, which is too narrow in such crystals, and leave out excitons, which lower a real edge and so take back much of that error, or reverse it. In our two tests, that gap lay 0.3 and 0.4 eV above the measured edge of absorption.", "Coordinates of k are in the reciprocal axes of the conventional cell.", "The remaining notes are on the crystal's structure and ground state.", "In a crystal of molecules, the gap in r²SCAN+rVV10 was typically 35 to 45% narrower than by G₀W₀ in our tests."], "structure": {"cell": {"a": 15.351, "b": 11.4, "c": 7.772, "beta": 112.34}, "sites": [["C", "4e", 0, 0.1558, 0.25], ["C", "8f", 0.0685, 0.0267, 0.875], ["C", "8f", 0.073, 0.095, 0.3821], ["C", "8f", 0.1413, 0.2104, 0.0414], ["C", "8f", 0.1425, 0.4059, 0.6075], ["C", "8f", 0.2226, 0.2331, 0.1922], ["C", "8f", 0.2346, 0.3777, 0.7584], ["H", "4e", 0, 0.2506, 0.25], ["H", "8f", 0.0853, 0.2662, 0.955], ["H", "8f", 0.1313, 0.1389, 0.4868], ["H", "8f", 0.2464, 0.3176, 0.2548], ["N", "4e", 0, 0.9119, 0.25], ["N", "8f", 0.1398, 0.0928, 0.0097], ["N", "8f", 0.2154, 0.0372, 0.1321], ["F", "8f", 0.0698, 0.3577, 0.6413], ["F", "8f", 0.1261, 0.4788, 0.0853], ["F", "8f", 0.137, 0.3619, 0.4425]], "relaxed_in": "r²SCAN+rVV10", "starting_structure": "a measured one from the Crystallography Open Database"}, "values": {"refractive_index_at_long_wavelengths": 1.74, "electronic_permittivity": 3.03, "refractive_index_at_589_nm": 1.79, "refractive_index_at_589_nm_by_polarisation": {"at 30° from c": 1.48, "along b": 1.85, "at 53° from a": 2.0}, "birefringence_at_long_wavelengths": 0.45, "birefringence_at_589_nm": 0.519, "abbe_number": 18, "onset_of_direct_absorption_at_1_per_μm_eV": 4.12, "onset_above_band_gap_eV": 0.0, "onset_of_direct_absorption_at_10_per_μm_eV": 4.15, "direct_absorption_at_589_nm_per_μm": 0, "efficiency_of_an_ideal_solar_cell_0.5_μm_thick_by_direct_absorption_percent": 0.0}, "ground_state": {"method": "r²SCAN+rVV10", "program": "dft", "energy_above_hull_meV_per_atom": 291, "magnetic_order": "none"}, "notes_on_the_results": {"notes": ["Every transition is moved up by 0.75 eV, which makes the least direct gap 4.12 eV, as in HSE06. That is also its band gap.", "The transition across r²SCAN+rVV10's least direct gap, at a point near k = (0.97, 0, −0.39), is weak: its Kane energy 2|p|²/m is 0.93 eV, as a mean over polarisations. The first transition at that point whose mean Kane energy is 1 eV or more lies 0.12 eV higher. But absorption is strong just above that gap, so the transition across the least direct gap doesn't describe the edge.", "Some polarisation reaches 1 per μm at 4.12 eV, and at 4.28 eV all of them do, a spread of 0.17 eV. The first polarisation lies at 51° from c and the last at 33° from c, 84° apart.", "Up to 11 eV, the mean ε₂, smoothed by 0.1 eV, has 5 peaks, of which the lowest in energy and the most prominent are 3.0 at 4.3 eV, 3.6 at 4.8 eV, 3.1 at 6.6 eV and 2.4 at 7.7 eV.", "The remaining notes are on the crystal's structure and ground state.", "Its volume ends 7% smaller than in the measured structure from which it began. The calculation leaves out thermal and zero-point expansion."]}, "run_times": {"this_property": ["HSE06 single point with band energies (62 atoms, 12 k-points, bands at 4 k-points): 55 s on 16 vCPUs (Intel Xeon).", "r²SCAN+rVV10 single point with independent-particle optics (62 atoms, 30 k-points, 15-point k-mesh for the optics, 277 bands, k·p interpolation between the k-points): 66 s on 16 vCPUs (Intel Xeon).", "r²SCAN+rVV10 single point with independent-particle optics (62 atoms, 30 k-points, 1 k-point for the optics, 87 empty bands): 51 s on 16 vCPUs (Intel Xeon).", "Together these used 46 vCPU-minutes."]}}